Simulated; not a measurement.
{"formula": "AuS", "space_group": "C2/m", "property": "infrared spectrum", "method": {"name": "r²SCAN+rVV10, from the harmonic vibrations at Γ and the Born charges, with the response to a field in r²SCAN", "program": "dft", "known_error": "In our tests of r²SCAN on 200 measured infrared and Raman lines of 41 crystals, half of the frequencies were within 1.6% and nine in ten within 7%, soft ones worst, but no intensity was compared with a measurement."}, "notes": ["Only a few kinds of bond are examined in naming a mode's motion, so it may also stretch others.", "The lines are at their harmonic, transverse frequencies. Stability away from Γ wasn't calculated. Intensities are areas, averaged over directions and for a mole of the formula as it's written. A relative one has the largest as 100, and is null where symmetry forbids the line. Brackets give the direction of the field that is absorbed. Only the main shares of the kinetic energy are given.", "The values leave out spin–orbit coupling."], "caution": "The crystal's structure or ground state is in some doubt; see the notes after the results.", "structure": {"cell": {"a": 8.185, "b": 3.503, "c": 6.198, "beta": 103.95}, "sites": [["Au", "2a", 0, 0, 0], ["Au", "2d", 0, 0.5, 0.5], ["S", "4i", 0.1454, 0, 0.7252]], "relaxed_in": "r²SCAN+rVV10", "starting_structure": "a calculated one from the Open Quantum Materials Database"}, "values": {"infrared_active_lines": 6, "strongest_line_cm-1": 326, "its_intensity_km_per_mol": 147, "total_intensity_km_per_mol": 160, "highest_polar_longitudinal_frequency_cm-1": 346, "lines": [{"frequency_cm-1": 62, "symmetry": "Bu (⊥ b)", "relative_intensity": 0, "raman_active": false, "kinetic_energy": "Au 94%"}, {"frequency_cm-1": 79, "symmetry": "Au (∥ b)", "relative_intensity": 0, "raman_active": false, "kinetic_energy": "Au 93%"}, {"frequency_cm-1": 125, "symmetry": "Bu (⊥ b)", "relative_intensity": 0, "raman_active": false, "kinetic_energy": "Au 95%"}, {"frequency_cm-1": 278, "symmetry": "Ag", "relative_intensity": null, "raman_active": true, "kinetic_energy": "S 100%"}, {"frequency_cm-1": 285, "symmetry": "Bg", "relative_intensity": null, "raman_active": true, "kinetic_energy": "S 100%", "motion": "stretches Au–S"}, {"frequency_cm-1": 316, "symmetry": "Bu (⊥ b)", "relative_intensity": 3, "raman_active": false, "kinetic_energy": "S 79%, Au 21%", "motion": "stretches Au–S"}, {"frequency_cm-1": 326, "symmetry": "Au (∥ b)", "relative_intensity": 100, "raman_active": false, "kinetic_energy": "S 79%, Au 21%", "motion": "stretches Au–S"}, {"frequency_cm-1": 344, "symmetry": "Bu (⊥ b)", "relative_intensity": 5, "raman_active": false, "kinetic_energy": "S 81%, Au 19%", "motion": "stretches Au–S"}, {"frequency_cm-1": 355, "symmetry": "Ag", "relative_intensity": null, "raman_active": true, "kinetic_energy": "S 100%", "motion": "stretches Au–S"}]}, "ground_state": {"method": "r²SCAN+rVV10", "program": "dft", "energy_above_hull_meV_per_atom": 0, "magnetic_order": "none"}, "notes_on_the_results": {"notes": ["By symmetry, the optical modes are 2Ag + Bg, seen in Raman spectra alone; and 2Au + 4Bu, seen in infrared spectra alone.", "The Born charges, as means over directions and each element's atoms, are 0.85 for Au and −0.85 for S. A line's dipole needn't follow from the mean Born charges, since their principal values run from −0.07 to 3.81 for Au and from −1.92 to −0.11 for S.", "The remaining notes are on the crystal's structure and ground state.", "At its size, the gap in r²SCAN+rVV10 is typically 20 to 40% too narrow, by our tests, and can be under half the real one."]}, "run_times": {"this_property": ["r²SCAN+rVV10 finite-difference Γ-point phonons with their ground state (4 atoms, 240 k-points): 18 s on 16 vCPUs (AMD EPYC).", "r²SCAN DFPT permittivity and Born charges with their ground state (4 atoms, 240 k-points, further k-points of its own for the field's response): 23 s on 16 vCPUs (AMD EPYC).", "Together these used 11 vCPU-minutes."]}}